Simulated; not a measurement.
{"formula": "Cu2SiTe3", "space_group": "Cc", "property": "point defect", "of": {"defect": "N on Te's site", "site": ["Te", "4a", 0.3799, 0.084, 0.1345]}, "method": {"name": "r²SCAN+rVV10 supercell at one k-point, searched from several starting structures in PBEsol, corrected for its size, and set against HSE06's band edges", "program": "VASP 6.6.1, with our DFT code for the band edges and the permittivity, and pydefect 0.10.1 for the correction", "known_error": "Twenty-four acceptors' levels were 0.26 eV from measured ones on average, and mostly too deep; formation energies were 0.5 eV off for Schottky and Frenkel pairs, nearly all in halides, and a like calculation of neutral oxygen vacancies was 0.8 eV off."}, "notes": ["N₂ is taken as no richer than at 1000 K and 1 bar, and all else is at 0 K.", "Only the nearest neighbours are listed, so longer bonds may be left out.", "The remaining notes are on the crystal's structure and ground state.", "The ground state's two gaps alone don't show whether spin–orbit coupling has inverted the bands.", "r²SCAN+rVV10 puts Cu's and Ag's filled d levels too high, so such a compound's gap is typically 0.6 to 1.1 eV too narrow, and can close.", "With spin–orbit coupling a gap in r²SCAN+rVV10 is usually too narrow, unless the bands are inverted, so it needn't be nearer the real one than the gap without."], "caution": "Some of these results are doubtful; see the notes after them.", "values": {"host_band_gap_eV": 0.87, "stable_charges": [0, -1], "transition_levels": [{"charges": "0/-1", "above_valence_band_eV": 0.03, "below_conduction_band_eV": 0.84, "kind": "shallow acceptor"}], "formation_energy_with_fermi_level_at_valence_band_top_eV": {"0": 3.12, "-1": 3.15}, "formation_energy_with_fermi_level_in_mid_gap_eV": 2.72, "growth_for_these_energies": {"favours_the_defect": "most", "chemical_potentials_from_elements_at_0_K_eV": {"N": -2.33, "Te": -0.15}, "in_equilibrium_with": ["the phases into which the crystal would decompose, in its place", "solid Cu₄Si from our own calculations", "solid Si₂Te₃ from our own calculations", "solid Cu₃SiTe₄ from Alexandria", "solid Si₃N₄ from the Materials Project"]}}, "structure": {"cell": {"a": 7.191, "b": 12.532, "c": 7.208, "beta": 108.97}, "sites": [["Cu", "4a", 0, 0.0851, 0], ["Cu", "4a", 0.0127, 0.2534, 0.5045], ["Si", "4a", 0.0219, 0.415, 0.0201], ["Te", "4a", 0.3799, 0.084, 0.1345], ["Te", "4a", 0.3858, 0.2481, 0.6329], ["Te", "4a", 0.391, 0.4151, 0.1265]], "relaxed_in": "r²SCAN+rVV10", "starting_structure": "a calculated one from the Materials Project"}, "ground_state": {"method": "r²SCAN+rVV10", "program": "our DFT code", "energy_above_hull_meV_per_atom": 21, "magnetic_order": "none"}, "notes_on_the_results": {"notes": ["Charges from +1 to −1 were calculated, in a supercell of 48 atoms whose images lie 11.0 Å apart. There, at one mean-value k-point, away from Γ, VASP relaxed ten defect structures with PBEsol, and then, with r²SCAN+rVV10, the best at each charge that the defect held. A relaxation stops, often at its first step in the second functional, once it is predicted to gain under 4 meV more in the first or 8 meV in the second, and that gain is counted. One that runs out of steps may have up to 50 meV left. The size correction (after Kumagai and Oba) uses a static permittivity of 11.8 to 14.0 by axis, from our DFT code's perturbation theory with r²SCAN. That functional gives this crystal a direct gap of only 0.52 eV, so the permittivity is a rough one, from a coarse k-mesh that avoids the points of high symmetry. Of three sites it is on the one that is lowest at a charge of −1, by 0.12 and 0.20 eV in PBEsol. Its other charges were started only there, and on another site its levels may differ.", "Aligned by the mean electrostatic potential, HSE06's valence-band top lies 0.38 eV below r²SCAN+rVV10's, and its conduction-band bottom 0.09 eV above r²SCAN+rVV10's, whose gap is 0.41 eV with the supercell's settings. These values leave out spin–orbit coupling, which narrows the ground state's gap by 0.15 eV. Unless it is said below, a deep level stays put while those edges move, so its depth changes by that edge's shift.", "The level (0/−1) is shallow: no deeper state of its hole was found by a search that began in PBEsol, and a hydrogen-like model with a calculated band mass of 0.33 free-electron masses binds it by roughly 0.027 eV.", "At a charge of −1, it has 2 Si at 1.79 Å and 2 Cu at 2.06 to 2.11 Å, where Te had 2 Cu at 2.55 to 2.59 Å and 2 Si at 2.60 to 2.63 Å, and lies 0.4 Å off the site, and 2 Cu atoms have moved 0.8 Å towards the defect's site.", "These energies put the crystal 21 meV per atom above its competing phases of other formulas, which is within the functional's error, so it is taken as level with them, which narrows the chemical potentials' range or fixes them.", "The remaining notes are on the crystal's structure and ground state.", "Only estimates put some other structures of this formula higher, so one may still be lower. They rest on stored DFT results in our DFT code's r²SCAN, shifted by a fit to the scale of our DFT code's r²SCAN+rVV10. Only the shift depends on structures that a learned potential relaxed."]}, "run_times": {"this_property": ["Our DFT code, r²SCAN single point (12 atoms, 36 k-points): 15 s on 4 vCPUs (Intel Xeon 6975P-C).", "Our DFT code, r²SCAN single point (12 atoms, 135 k-points): 18 s on 16 vCPUs (AMD EPYC).", "Our DFT code, r²SCAN single point with band energies (12 atoms, 80 k-points, bands at 146 k-points): 3 s on one H100 GPU.", "Our DFT code, r²SCAN single point with band energies (12 atoms, 80 k-points, bands at 37 k-points): 42 s on 4 vCPUs (Intel Xeon Platinum 8488C).", "Our DFT code, r²SCAN single point with band energies (12 atoms, 80 k-points, bands at 15 k-points): 9 s on 16 vCPUs (AMD EPYC).", "Our DFT code, HSE06 single point with band energies (12 atoms, 60 k-points, bands at 4 k-points): 4.3 min on 16 vCPUs (AMD EPYC).", "Our DFT code, HSE06 single point (12 atoms, 60 k-points): 3.3 min on 16 vCPUs (AMD EPYC).", "Our DFT code, r²SCAN single point with band energies (12 atoms, 4×4×4 k-mesh, bands at 4 k-points): 17 s on 4 vCPUs (Intel Xeon 6975P-C).", "Our DFT code, r²SCAN DFPT permittivity and Born charges with their ground state (12 atoms, 3×3×3 k-mesh): 14 min on 4 vCPUs (Intel Xeon 6975P-C).", "Our DFT code, r²SCAN DFPT Γ-point phonons with their ground state (12 atoms, 3×3×3 k-mesh): 40 min on 16 vCPUs (Intel Xeon).", "pydefect, finite-size charge corrections, 9 runs: 2 to 3 s each on 4 vCPUs (AMD EPYC), summing to 19 s.", "Its runs, timed or not, include those on the perfect crystal, and any on an element, but not those behind its hull of competing phases."]}}